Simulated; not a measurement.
{"formula": "Rb3Tl3MgBr8", "space_group": "R-3m", "property": "relaxed structure and formation energy", "method": {"name": "r²SCAN+rVV10", "program": "our DFT code"}, "notes": ["A learned potential took the relaxation's first steps, and DFT finished it. No distortion of lower symmetry was looked for, except any that an order of spins or orbitals brings, so the crystal may be unstable against one.", "The values with spin–orbit coupling rest on a further run, with no atom moved. All the others leave it out. In our tests on six compounds, our DFT code and VASP differed by 0.01 eV per atom on average in the coupling's effect on the formation energy.", "The hull is built from a list of measured and predicted phases of these elements, in the same method. Most of those were relaxed by a learned potential and then loosely by DFT, which in a few left the potential's cell as it was.", "Without spin–orbit coupling, which lowers free atoms of Tl, Pb, Bi and Po, the cohesive energy is too high.", "A label such as Br1 counts that element's sites, in the structure's order.", "The formation energy is relative to bcc Rb, hcp Tl, hcp Mg and solid Br₂.", "Our list of phases has no other structure of this formula, so none was compared.", "Without spin–orbit coupling, the gap in r²SCAN+rVV10 of a halide of Tl or Pb is typically about 10% too narrow.", "With spin–orbit coupling a gap in r²SCAN+rVV10 is usually too narrow, so it needn't be nearer the real one than the gap without."], "values": {"formation_energy_eV_per_atom": -1.479, "energy_above_hull_meV_per_atom": 52, "cohesive_energy_eV_per_atom": 3.03, "band_gap_eV": 3.77, "gap_is_direct": true, "least_direct_gap_eV": 3.77, "density_g_per_cm3": 4.37, "volume_Å3_per_atom": 38.86, "magnetic_order": "none", "formation_energy_with_spin_orbit_eV_per_atom": -1.443, "band_gap_with_spin_orbit_eV": 3.47, "least_direct_gap_with_spin_orbit_eV": 3.47, "dimensions_of_bonding": 3, "is_polar": false, "nearest_neighbours_Å": {"Mg–Br": 2.73, "Tl–Br": 3.29, "Rb–Br": 3.34}, "neighbours": {"Rb": "6 Br (2 at 3.34 and 4 at 3.41 Å) [RbBr₆ octahedron, angles 69 to 111°]", "Tl": "6 Br (2 at 3.29 and 4 at 3.33 Å) [TlBr₆ octahedron, angles 71 to 109°]", "Mg": "6 Br at 2.73 Å [MgBr₆ octahedron]", "Br1": "3 Tl at 3.29 Å and 3 Rb at 3.34 Å", "Br2": "1 Mg at 2.73 Å, 2 Tl at 3.33 Å and 2 Rb at 3.41 Å"}, "lowest_mixture_of_other_formulas": [{"formula": "Rb4MgBr6", "space_group": "R-3c", "share_of_atoms": 0.489, "formation_energy_eV_per_atom": -1.931, "structure_is_from": "Alexandria"}, {"formula": "TlBr", "space_group": "Pm-3m", "share_of_atoms": 0.4, "formation_energy_eV_per_atom": -0.954, "structure_is_from": "the Materials Project"}, {"formula": "RbMgBr3", "space_group": "P6_3/mmc", "share_of_atoms": 0.111, "formation_energy_eV_per_atom": -1.848, "structure_is_by_analogy": true}], "energy_above_that_mixture_meV_per_atom": 52}, "structure": {"cell": {"a": 9.471, "c": 22.509}, "sites": [["Rb", "9d", 0.5, 0, 0.5], ["Tl", "9e", 0.5, 0, 0], ["Mg", "3b", 0, 0, 0.5], ["Br", "6c", 0, 0, 0.2522], ["Br", "18h", 0.1356, 0.8644, 0.57]], "relaxed_in": "r²SCAN+rVV10", "before_relaxation": {"source": "a calculated one from the Alexandria database", "space_group": "R-3m", "cell": {"a": 9.649, "c": 23.025}, "sites": [["Rb", "9d", 0.5, 0, 0.5], ["Tl", "9e", 0.5, 0, 0], ["Mg", "3b", 0, 0, 0.5], ["Br", "6c", 0, 0, 0.252], ["Br", "18h", 0.1345, 0.8655, 0.5695]]}}, "notes_on_the_results": {"notes": ["Through its 6 Br, Tl shares edges with 4 Tl and 2 Mg. Through its 6 Br, Mg shares edges with 6 Tl. That count leaves out Rb.", "No moments survive from a start with parallel spins.", "The band gap is direct, at the zone-boundary point k = (0, 0, 1.5). Here k is in the reciprocal axes of the conventional cell."], "on_the_method": {"known_error": "On compounds with a large volume per atom in our tests, it missed measured formation enthalpies by 0.06 eV per atom and volumes by 1.7% on average. Its competing phases and elements may have used any of our builds. Put on one zero, their energies agreed within 0.13 meV per atom in nine of ten, but about one magnetic run in fifty ended in another state."}}, "run_times": {"relaxation_and_ground_state": ["The learned potential PET-MAD, first guess at the structure, which DFT may not use (15 atoms): 9 s on 4 vCPUs (AMD EPYC).", "Our DFT code, r²SCAN+rVV10 single point, 2 runs (15 atoms, 16 k-points): 12 s and 19 s (spin-polarised) on 4 vCPUs (Intel Xeon).", "Our DFT code, r²SCAN+rVV10 relaxation (15 atoms, 16 k-points, 6 steps): 31 s on 4 vCPUs (Intel Xeon).", "Our DFT code, r²SCAN+rVV10 relaxation (15 atoms, 4×4×4 k-mesh, 2 steps): 9 s on 16 vCPUs (Intel Xeon).", "Our DFT code, r²SCAN+rVV10 single point with band energies, 2 runs (15 atoms, 16 k-points): 8 s (bands at 15 k-points) and 10 s (bands at 30 k-points) on 16 vCPUs (Intel Xeon).", "Our DFT code, r²SCAN+rVV10+SOC single point with band energies, 2 runs (15 atoms, 16 k-points): 15 s (with a search for the band edges over many further k-points) and 19 s (bands at 8 k-points) on 16 vCPUs (Intel Xeon).", "Together these used 21 vCPU-minutes."]}}